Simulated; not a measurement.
{"formula": "Hf2ZrFe", "space_group": "Cmcm", "property": "plasma frequency and Fermi velocity", "method": {"name": "r²SCAN", "program": "The DFT code and BoltzTraP2 26.3.1", "known_error": "In our tests on 28 metals, its plasma frequencies missed the measured ones by 13% in the median and were mostly too high, most of all in the magnets Fe and FeSn, at 1.7 and 2.6 times the measured."}, "notes": ["BoltzTraP2 interpolated the bands from 300 irreducible k-points. The sums over the Fermi surface are at 300 K, without spin–orbit coupling. The plasma frequency is Drude's, unscreened. All electrons are taken to have one mean free path λ, which isn't calculated. Correlations that make electrons heavier are left out.", "These are the figures of the magnetic order that is given, and can change much with that order.", "The remaining notes are on the crystal's structure and ground state.", "r²SCAN puts the magnetic metals Cr, Fe and Co too low in energy beside many of their compounds, so one that has been made can seem unstable, most of all where that element is among its competing phases.", "r²SCAN can give a metal moments that are too large, or that the real one lacks, and can choose the wrong order."], "caution": "The crystal's structure or ground state is in some doubt; see the notes after the results.", "values": {"plasma_frequency_eV": 2.59, "rms_fermi_velocity_1e5_m_per_s": 2.3, "resistivity_times_mean_free_path_1e-16_ohm_m2": 18.3, "lowest_plasma_frequency_eV": 1.77, "highest_plasma_frequency_eV": 3.7, "resistivity_times_mean_free_path_along_best_axis_1e-16_ohm_m2": 10.0, "resistivity_times_mean_free_path_along_worst_axis_1e-16_ohm_m2": 31.5}, "structure": {"cell": {"a": 3.307, "b": 11.078, "c": 8.589}, "sites": [["Hf", "8f", 0, 0.1385, 0.06], ["Zr", "4c", 0, 0.4362, 0.25], ["Fe", "4c", 0, 0.7433, 0.25]], "relaxed_in": "r²SCAN", "starting_structure": "a calculated one from the Alexandria database"}, "ground_state": {"method": "r²SCAN", "program": "dft", "energy_above_hull_meV_per_atom": 92, "magnetic_order": "antiferromagnetic", "kind_of_order_is_decided_in_this_method": false}, "notes_on_the_results": {"notes": ["The plasma frequency is 3.70 eV along a, 1.82 along c and 1.77 along b, with a root mean square of 2.59. On their own k-mesh, these sums have 0.95 states per eV and atom at the Fermi level.", "The resistivity times λ is 10.0 × 10⁻¹⁶ Ω m² along a, 31.2 along b and 31.5 along c, with a harmonic mean of 18.3.", "The remaining notes are on the crystal's structure and ground state.", "The magnetic order is undecided, since the lowest states are too close to rank with confidence."]}, "run_times": {"this_property": ["r²SCAN single point with band energies, 5 runs (16 atoms, 324 k-points, spin-polarised): from 50 s (bands at 56 k-points) to 2.3 min (bands at 320 k-points) on 16 vCPUs (AMD EPYC), summing to 8.6 min.", "BoltzTraP2, band interpolation and Boltzmann transport, 3 runs (16 atoms): from 4 s (30 bands, 300 irreducible k-points) to 5 s (30 bands, 132 irreducible k-points) on 4 vCPUs (AMD EPYC), summing to 14 s.", "Together these used 2.3 vCPU-hours."]}}